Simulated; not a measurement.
{"formula": "CsKMgF4", "space_group": "I4mm", "property": "band gap", "method": {"name": "HSE06, without phonons or spin–orbit coupling, but for the values that name the coupling", "program": "dft"}, "notes": ["Coordinates of k are in the reciprocal axes of the conventional cell."], "values": {"band_gap_eV": 7.97, "gap_type": "indirect", "valence_top_at": "zone-boundary point k = (0.5, 0.5, 0)", "conduction_bottom_at": "Γ", "least_direct_gap_eV": 8.25, "least_direct_gap_at": "Γ", "band_gap_with_spin_orbit_eV": 7.92}, "structure": {"cell": {"a": 4.067, "c": 14.489}, "sites": [["Cs", "2a", 0, 0, 0], ["K", "2a", 0, 0, 0.2872], ["Mg", "2a", 0, 0, 0.6603], ["F", "2a", 0, 0, 0.5239], ["F", "2a", 0, 0, 0.7972], ["F", "4b", 0, 0.5, 0.1632]], "relaxed_in": "r²SCAN", "starting_structure": "a calculated one from the Alexandria database"}, "ground_state": {"method": "r²SCAN", "program": "dft", "energy_above_hull_meV_per_atom": 24, "band_gap_eV": 6.78, "magnetic_order": "none"}, "notes_on_the_results": {"notes": ["The gap with spin–orbit coupling is HSE06's, less the 0.05 eV that the coupling takes from the gap in r²SCAN on this structure."], "on_the_method": {"known_error": "In our tests on 19 halides to which it gave over 6 eV, HSE06 was 2 eV narrower than the measured gap on average."}}, "run_times": {"this_property": ["HSE06 single point with band energies (7 atoms, 75 k-points, bands at 4 k-points): 6 s on 16 vCPUs (AMD EPYC).", "r²SCAN+SOC single point with band energies (7 atoms, 72 k-points, with a search for the band edges over many further k-points): 6 s on 16 vCPUs (AMD EPYC).", "Together these used 3.2 vCPU-minutes.", "Of these, the runs added for a study of the band edges with spin–orbit coupling (methods run: r²SCAN+SOC) used 96 vCPU-seconds.", "A calculation may also rest on runs that weren't added for it."]}}